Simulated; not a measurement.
{"formula": "ZrNbPt4", "space_group": "C2/m", "property": "optical response and colour of a metal", "method": {"name": "r²SCAN", "program": "dft", "known_error": "In our tests on 21 metals, its reflectance near 633 nm missed the measured one by 4 percentage points in the median, but by 19 to 28 in copper, TiN and AuAl₂, and in an earlier test by 38 in VN."}, "notes": ["The spectrum is that of independent particles, without local fields or spin–orbit coupling. The free electrons' damping isn't calculated, but taken as 0.1 eV. The transitions between bands are smeared by 0.1 eV, and their lifetimes, which would smooth peaks and dips, are left out.", "A reflectance is a flat surface's at normal incidence, and the colour is that of its mirror reflection in daylight. They and ε are means over polarisations. The film is free-standing and has that mean ε, and the sunlight is AM1.5G. The sphere is far smaller than the wavelength, and a value for a range is a mean over photon energy.", "The lowest plasmon is taken as the first energy at which ε₁ rises through zero with an ε₂ under 2, or under 5 if that zero is sharp. The strongest peak of energy loss can lie far higher. Over 8 eV ε₁ often grazes zero, so the plasmon can be many eV wide, and another zero could have counted. Its energy hasn't been tested against measurement."], "values": {"unscreened_plasma_energy_of_free_electrons_eV": 4.47, "least_unscreened_plasma_energy_over_polarisations_eV": 4.02, "polarisation_of_plasmon_and_onset": "in the direction in which the crystal conducts best", "lowest_plasmon_eV": 12.13, "interband_onset_eV": null, "reflectance_percent": {"450 nm": 52, "550 nm": 49, "633 nm": 46, "650 nm": 46}, "permittivity_at_633_nm": {"ε1": 17, "ε2": 16}, "interband_ε2": {"0.5 eV": 16, "0.75 eV": 15, "1 eV": 18, "1.25 eV": 16, "1.5 eV": 14, "2 eV": 16, "3 eV": 28, "5 eV": 13}, "colour_CIELAB": {"L*": 75, "a*": -1, "b*": -4, "C*": 4}, "sunlight_absorbed_by_an_opaque_piece_percent": 50, "daylight_through_a_10_nm_film_percent": 21, "width_of_hyperbolic_range_eV": 0.0, "absorption_of_a_small_sphere_in_water_um2_per_um3": {"400 to 700 nm": 6.4, "700 to 1350 nm": 4.8}, "mean_interband_ε2_from_800_to_2500_nm": 16}, "structure": {"cell": {"a": 9.205, "b": 3.445, "c": 6.872, "beta": 111.84}, "sites": [["Zr", "2a", 0, 0, 0], ["Nb", "2c", 0, 0, 0.5], ["Pt", "4i", 0.3371, 0, 0.1799], ["Pt", "4i", 0.3406, 0, 0.6603]], "relaxed_in": "r²SCAN", "starting_structure": "a calculated one from the Alexandria database"}, "ground_state": {"method": "r²SCAN", "program": "dft", "energy_above_hull_meV_per_atom": 55, "magnetic_order": "none"}, "notes_on_the_results": {"notes": ["The free electrons' plasma energy is 4.47 eV (4.7 along b, 4.6 at 10° from c and 4.0 nearly perpendicular to the bc plane). The plasmon is given for light polarised in the direction in which the crystal conducts best. That polarisation's ε₁ first rises through zero at 0.81 eV, but with an ε₂ of 23 that is too damped to count as a plasmon. The lowest zero that is sharp, or has little loss, is the plasmon at 12.13 eV.", "Up to 8 eV, the mean ε₂ of the transitions between bands has local peaks of 18 at 1.1 eV and 33 at 3.4 eV. For light polarised in the direction in which the crystal conducts best, the ε₂ of the transitions between bands is already over 1 at 0.3 eV, the lowest energy that is looked at, so no onset is given. A clear window, in which it stays under 1 just above the plasmon, is looked for only where the plasmon lies under 5 eV.", "Between 0.5 and 5 eV, a small sphere of it in water absorbs with its most prominent peak at 0.84 eV, where its cross-section for each volume is 5.0 μm² per μm³ and ε is −1.0 + 12i for the polarisation that absorbs most. By 5 eV that cross-section has risen further, to 42. The sphere's plasmon needs ε₁ near −3.5 and a small ε₂.", "From 3.41 eV to 3.58 eV, ε₁ is negative for one polarisation and positive for another. But to count as hyperbolic it has to be larger in size than ε₂ in both, and no such range is 0.05 eV wide. Within that stretch it comes nearest at 3.49 eV, where ε is −3.3 + 34i at 9° from a and 2.9 + 30i along b."]}, "run_times": {"this_property": ["r²SCAN single point with independent-particle optics (6 atoms, 750 k-points, 111 bands, k·p interpolation between the k-points): 2.7 min on 4 vCPUs (Intel Xeon)."]}}